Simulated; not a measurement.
{"material": "amorphous Si₇₈B₂₂ oxynitride with 21% N", "nominal_atomic_percent": {"B": 8.12, "N": 13.25, "O": 49.85, "Si": 28.78}, "how_its_cells_were_made": "The learned potential PET-MAD-S 1.6 cooled 6 melts of about 101 atoms (starting temperature 4200 to 4500 K) at 120 K/ps, with its pressure corrected to DFT's, to 45% of their starting temperature, and then to 300 K in a few ps. VASP, in r²SCAN+rVV10 without spin, then relaxed each glass's atoms and volume at 0 K. Springs kept the hot anions from pairing. So fast a quench leaves more disorder than a real glass has, and the composition may really crystallise or unmix.", "caution": "Some of these results are doubtful; see the notes after them.", "cell": "Number 6 of 6. One cell's values scatter about the glass's.", "atoms_in_the_cell": {"B": 8, "N": 14, "O": 51, "Si": 30}, "structure": {"method": "A learned potential's quench, last relaxed in r²SCAN+rVV10 by our DFT code.", "cubic_cell_side_angstrom": 11.302, "positions_angstrom": {"B": [[9.19, 5.57, 6.12], [8.66, 4.08, 2.21], [0.71, 3.47, 6.86], [8.15, 5.72, 8.18], [3.95, 8.79, 3.23], [10.94, 2.24, 4.9], [3.19, 2.77, 3.87], [3.56, 1.01, 9.18]], "N": [[4.13, 3.19, 5.08], [10.71, 1.05, 1.08], [9.23, 5.07, 7.51], [0.24, 8.93, 6.87], [2.3, 7.21, 8.16], [0.94, 4.84, 7.3], [3.61, 10.01, 3.28], [6.92, 9.9, 9.83], [2.26, 0.46, 8.94], [11.09, 3.06, 5.88], [4.81, 0.25, 8.97], [0.47, 9.45, 9.28], [7.15, 10.08, 3.88], [6.95, 7.28, 3.36]], "O": [[5.24, 5.76, 4.92], [0.05, 1.63, 9.77], [0.96, 8.05, 4.42], [0.33, 5.54, 3.68], [3.87, 2.94, 2.63], [9.25, 10.01, 8.23], [2.47, 4.74, 9.46], [1.85, 3.22, 3.88], [1.44, 2.53, 7.57], [5.17, 0.81, 6.36], [3.83, 3.98, 0.32], [3.34, 1.16, 4.24], [8.65, 5.32, 2.72], [3.72, 5.11, 7.1], [4.88, 9.02, 10.69], [9.54, 2.95, 10.92], [6.9, 5.21, 7.98], [3.07, 9.42, 9.18], [10.67, 1.41, 3.92], [8.39, 1.02, 2.73], [8.17, 5.59, 5.25], [2.69, 5.47, 4.81], [1.73, 10.83, 0.02], [6.38, 9.33, 1.45], [4.99, 8.8, 7.97], [3.66, 2.32, 9.59], [8.78, 5.4, 10.96], [11.03, 6.83, 8.61], [5.92, 2.68, 7.86], [9.73, 7.86, 11.08], [1.48, 0.2, 2.51], [10.41, 6.22, 5.94], [6.11, 1.41, 4.04], [11.23, 0.32, 7.56], [5.15, 5.3, 2.31], [4.98, 4.59, 9.46], [9.71, 3.26, 2.5], [1.49, 10.59, 4.94], [7.23, 3.43, 9.96], [8.33, 6.87, 8.92], [11.05, 9.77, 1.18], [2.5, 5.15, 2.22], [4.28, 7.55, 3.17], [7.35, 0.47, 8.01], [2.87, 8.93, 6.31], [7.71, 3.69, 1.29], [7.12, 7.45, 11.17], [8.8, 8.8, 2.01], [9.62, 7.39, 4.01], [9.01, 0.42, 10.2], [11.14, 7.42, 2.03]], "Si": [[8.14, 10.84, 9.11], [7.19, 0.33, 3.55], [5.85, 1.06, 7.84], [8.35, 6.42, 3.84], [2.39, 5.47, 8.0], [1.37, 9.11, 5.6], [6.27, 3.97, 8.77], [0.9, 1.31, 8.43], [10.17, 8.44, 1.24], [1.84, 10.33, 9.77], [11.18, 7.1, 3.63], [5.46, 6.43, 3.45], [10.11, 1.47, 10.79], [9.89, 1.65, 2.48], [3.69, 3.86, 10.05], [3.88, 4.36, 1.86], [7.33, 8.9, 2.72], [8.26, 3.88, 11.08], [1.76, 4.84, 3.64], [4.02, 4.84, 5.52], [0.77, 8.03, 8.31], [5.19, 9.85, 9.29], [2.47, 11.09, 3.73], [10.83, 10.1, 7.93], [10.82, 5.72, 7.46], [3.39, 8.51, 7.8], [0.64, 11.1, 1.2], [6.43, 8.92, 11.19], [8.52, 6.93, 10.53], [4.81, 1.65, 5.04]]}}, "density": {"method": "The volume that VASP's r²SCAN+rVV10 gave after the learned potential's quench.", "known_error": "It was 4% from the measured density (root mean square) in 45 oxide glasses and dense films.", "g_per_cm3": 2.23}, "thermal_conductivity": {"method": "Calculated by the harmonic theory of Allen and Feldman, in r²SCAN+rVV10 without spin, by our plane-wave PAW DFT code. That relaxed the cell's atoms again at its volume, to 0.003 eV/Å, and found its force constants by perturbation theory, at 500 eV and Γ. They were interpolated to 4×4×4 wavevectors, with the long-ranged forces of the Born charges. A mode's diffusivity sums its couplings to the others by the heat flux, and we gave that sum's delta function a Gaussian's standard deviation of 1.6 meV, which is four spacings of the lower half of the modes. The modes have Bose–Einstein statistics, and the structure is frozen at every temperature. Anharmonicity, the long free paths of sound waves, any electrons' heat and a film's interfaces are left out.", "known_error": "It usually reads low, and it failed its check on films. For about 55 bulk oxide glasses at room temperature, it gave a median 0.8 of the measured value, and 0.65 to 1.1 for eight in ten. About a quarter of those were measured as diffusivities, which we multiplied by our own heat capacities. For 19 oxide and nitride films the median was 0.8 too, but that range was 0.5 to 1.6, and it predicted the changes between one laboratory's films no better than assuming none. In–Zn and In–Ga–Zn oxides read 0.45 to 0.75, and no oxide of Hf or Zr could be checked. Other temperatures are nearly unchecked, and the cold values can be much lower still, as Si₃N₄'s was at 100 K.", "at_300_k_w_per_m_k": 0.875, "along_x_y_and_z_at_300_k_w_per_m_k": [0.816, 0.953, 0.856], "by_temperature_w_per_m_k": {"100 K": 0.402, "150 K": 0.577, "200 K": 0.705, "250 K": 0.801, "300 K": 0.875, "400 K": 0.978, "500 K": 1.04, "600 K": 1.08}}, "dielectric_response": {"method": "Perturbation theory in r²SCAN+rVV10 by our DFT code, on a shifted 2×2×2 mesh, with the ions' part from the harmonic modes at Γ. One soft mode can dominate that part in a cell.", "known_error": "These weren't themselves checked against measurements. In 356 oxide cells both constants were a median 2% above those of a method in VASP, whose static constant erred by about 25% against measured oxides. That one was 1.6 to 1.8 times too high for five of nine films with much La or Zr, and only 0.4 to 0.6 of the four highest measured constants, those of Nb₂O₅, SrTa₂O₆, LaLuO₃ and a bismuth borate.", "electronic_dielectric_constant": 2.41, "static_dielectric_constant": 4.48, "mean_born_charges_e": {"B": 2.07, "N": -1.92, "O": -1.68, "Si": 3.21}}, "notes_on_the_results": {"caution": ["In this cell, as last relaxed in r²SCAN+rVV10 by our DFT code, boron has only two neighbours within 2 Å at 2 of 8 sites. The learned potential's fast quench often leaves such atoms, which a real glass needn't have. In r²SCAN+rVV10, cells with them typically have a harmonic mode at 1,800 to 2,100 cm⁻¹, which cells without them lack."]}, "run_times": ["r²SCAN+rVV10 relaxation, perturbation theory with a field and Allen–Feldman sums in our DFT code (103 atoms): 447 s on 16 vCPUs (AMD EPYC)."]}